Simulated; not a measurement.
{"formula": "Hf3Ge2", "space_group": "P4/mbm", "property": "relaxed structure and formation energy", "method": {"name": "r²SCAN", "program": "dft", "known_error": "On alloys and other crystals with few anions or none in our tests, it missed measured formation enthalpies by 0.05 eV per atom and volumes by 1.5% on average."}, "notes": ["A learned potential took the relaxation's first steps, and DFT finished it. No distortion of lower symmetry was looked for, except any that an order of spins or orbitals brings, so the crystal may be unstable against one.", "The values with spin–orbit coupling rest on a further run, with no atom moved. All the others leave it out.", "The hull is built from a list of measured and predicted phases of these elements, in the same method. Most of those were relaxed by a learned potential and then loosely by DFT, which in a few left the potential's cell as it was.", "In our tests the cohesive energies of 22 transition metals missed by 0.4 eV per atom on average, and a compound carries its elements' errors in proportion.", "The states at the Fermi level are averaged over about 0.1 eV.", "A label such as Hf1 counts that element's sites, in the structure's order.", "The formation energy is relative to hcp Hf and diamond Ge.", "Our list of phases has no other structure of this formula, so none was compared."], "values": {"formation_energy_eV_per_atom": -0.759, "energy_above_hull_meV_per_atom": 0, "cohesive_energy_eV_per_atom": 6.13, "band_gap_eV": 0.0, "states_at_fermi_level_per_eV_per_atom": 0.6, "unenhanced_sommerfeld_coefficient_mJ_per_K2_per_mol_of_atoms": 1.43, "density_g_per_cm3": 12.06, "volume_Å3_per_atom": 18.75, "magnetic_order": "none", "formation_energy_with_spin_orbit_eV_per_atom": -0.761, "band_gap_with_spin_orbit_eV": 0.0, "states_at_fermi_level_with_spin_orbit_per_eV_per_atom": 0.6, "dimensions_of_bonding": 3, "is_polar": false, "nearest_neighbours_Å": {"Ge–Ge": 2.63, "Hf–Ge": 2.73}, "neighbours": {"Hf1": "4 Ge at 2.79 Å and 10 Hf (8 at 3.23 and 2 at 3.70 Å)", "Hf2": "6 Ge (2 at 2.73 and 4 at 2.84 Å) and 5 Hf (4 at 3.23 and 1 at 3.42 Å)", "Ge": "1 Ge at 2.63 Å and 8 Hf (2 at 2.73, 2 at 2.79 and 4 at 2.84 Å)"}, "lowest_mixture_of_other_formulas": [{"formula": "Hf5Ge3", "space_group": "P6_3/mcm", "share_of_atoms": 0.64, "formation_energy_eV_per_atom": -0.736, "structure_is_from": "the Materials Project"}, {"formula": "Hf5Ge4", "space_group": "Pnma", "share_of_atoms": 0.36, "formation_energy_eV_per_atom": -0.763, "structure_is_from": "the Materials Project"}], "energy_above_that_mixture_meV_per_atom": -13}, "measured": ["Measured: band gap 0 eV (metallic, no gap)."], "structure": {"cell": {"a": 7.115, "c": 3.703}, "sites": [["Hf", "2a", 0, 0, 0], ["Hf", "4h", 0.1698, 0.6698, 0.5], ["Ge", "4g", 0.3693, 0.8693, 0]], "relaxed_in": "r²SCAN", "before_relaxation": {"source": "a calculated one from the Materials Project", "space_group": "P4/mbm", "cell": {"a": 7.1, "c": 3.701}, "sites": [["Hf", "2a", 0, 0, 0], ["Hf", "4h", 0.17, 0.67, 0.5], ["Ge", "4g", 0.3695, 0.8695, 0]]}}, "notes_on_the_results": {"notes": ["The relaxed crystal is itself among the listed phases, one from the Materials Project, and the Materials Project or the COD lists a sample in its space group.", "No lower state came from starting with parallel or opposed spins."]}, "run_times": {"relaxation_and_ground_state": ["r²SCAN single point, 8 runs (10 atoms): from 17 s (192 k-points, light settings) to 1.7 min (180 k-points, spin-polarised, light settings) on 4 vCPUs, summing to 7.2 min.", "r²SCAN single point, 4 runs (spin-polarised, light settings): from 47 s (20 atoms, 96 k-points) to 2.1 min (10 atoms, 180 k-points) on 16 vCPUs, summing to 6.2 min.", "r²SCAN relaxation, 2 runs (10 atoms, 192 k-points, spin-polarised, 4 steps): 89 s to 1.8 min each on 16 vCPUs (AMD EPYC).", "r²SCAN single point with band energies (10 atoms, 224 k-points, bands at 138 k-points): 29 s on 16 vCPUs (AMD EPYC).", "r²SCAN single point with density of states (10 atoms, 108 k-points, 864-point k-mesh for the density of states): 36 s on 4 vCPUs (Intel Xeon).", "r²SCAN+SOC single point with density of states (10 atoms, 108 k-points, 864-point k-mesh for the density of states): 4.7 min on 16 vCPUs (AMD EPYC).", "Together these used 4.4 vCPU-hours."]}}